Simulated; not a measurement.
{"formula": "Ba7CaIr2O12", "space_group": "R32", "property": "band gap", "method": {"name": "HSE06, without phonons or spin–orbit coupling", "program": "The DFT code (and the DFT code for the ground state's spin–orbit coupling)", "known_error": "In our one test on a magnet of a 4d or 5d metal HSE06's gap was about 2 eV wider than the measured one, and in 44 magnetic insulators of 3d metals it missed by 0.7 eV on average."}, "notes": ["HSE06 with spin–orbit coupling isn't set up here for magnets.", "Spin–orbit coupling, which is left out, may change this gap.", "An atomic sphere holds only a third to three quarters of a 4d or 5d ion's spin.", "The remaining notes are on the crystal's structure and ground state.", "The ground state's two gaps alone don't show whether spin–orbit coupling has inverted the bands.", "The magnetic orders were compared without spin–orbit coupling, which is strong on Ir, and can change which is lowest.", "r²SCAN can choose the wrong magnetic order, or give one to a crystal that really has none."], "caution": "Some of these results are doubtful; see the notes after them.", "values": {"band_gap_eV": 1.33, "gap_type": "direct", "valence_top_at": "Γ", "conduction_bottom_at": "Γ", "least_direct_gap_eV": 1.33, "band_gap_with_spin_orbit_eV": null, "sizes_of_the_largest_moments_within_atomic_spheres_μB": {"Ir": 0.52}}, "structure": {"cell": {"a": 10.262, "c": 12.195}, "sites": [["Ba", "3a", 0, 0, 0], ["Ba", "9d", 0.3645, 0, 0], ["Ba", "9e", 0.6385, 0, 0.5], ["Ca", "3b", 0, 0, 0.5], ["Ir", "6c", 0, 0, 0.2583], ["O", "18f", 0.0202, 0.1739, 0.1599], ["O", "18f", 0.0192, 0.8495, 0.6406]], "relaxed_in": "r²SCAN", "starting_structure": "a guess, made by putting other elements into another crystal's structure, and relaxing or resizing it with learned potentials"}, "ground_state": {"method": "r²SCAN", "program": "The DFT code, and the DFT code for spin–orbit coupling, in r²SCAN's locally collinear form", "energy_above_hull_meV_per_atom": 8, "band_gap_eV": 0.14, "band_gap_with_spin_orbit_eV": 0.3, "magnetic_order": "ferromagnetic", "kind_of_order_is_decided_in_this_method": false}, "notes_on_the_results": {"notes": ["Both edges belong to the minority spin.", "HSE06 can hold up moments and open a false gap in a compound of a 4d or 5d metal that is really a metal, as many ruthenates and molybdates are.", "The remaining notes are on the crystal's structure and ground state.", "The magnetic order is undecided, since the lowest states are too close to rank with confidence.", "The gap depends on the order: in r²SCAN and on the same k-points, another state, with opposed spins and no net moment, has a gap that is 0.19 eV wider.", "A distortion to a lower symmetry strains the crystal by up to 0.6% and shifts atoms by up to 0.04 Å, which is averaged out in the structure that is given.", "Spin–orbit coupling takes the ground state's largest spin moment from 0.47 to 0.12 μB.", "The two runs' gaps are 0.30 eV with the coupling and 0.15 eV without it. The gap with the coupling is given as it stands, so its difference from the ground state's own gap includes the change of PAW data. With the coupling, single spins ended up to 68° from their starting order and axis, so its changes include that.", "With spin–orbit coupling, Ir's spin density can point many ways within each atom, and r²SCAN has no unique form for that. The run with it takes the locally collinear form, which follows the spin's direction at each point. The gap and Ir's spin can depend strongly on that choice, and on the code. The projected form, which is the DFT code's default and takes only the spin along one axis, tends to give narrower gaps, and the multicollinear form wider ones. None is known to be the most accurate."]}, "run_times": {"this_property": ["HSE06 single point with band energies, 2 runs (22 atoms, 16 k-points, spin-polarised): 2.3 min (bands at 5 k-points) and 2.4 min (bands at 3 k-points) on 16 vCPUs (AMD EPYC)."]}}